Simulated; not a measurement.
{"material": "amorphous Zr₀.₇Zn₀.₃O₁.₂₄N₀.₃₁ on 4H-SiC", "family": "amorphous insulators on GaN and silicon carbide", "design": {"channel": "4H-SiC", "host": "Zr", "guest": "Zn", "share": 0.3, "nitrogen": 0.2}, "what": "one cell of amorphous Zr₀.₇Zn₀.₃O₁.₂₄N₀.₃₁", "formula": "Zn13Zr30N14O52", "method": "Quenched from the melt with the learned potential PET-MAD, which also gave the vibrations, and relaxed with its cell in r²SCAN (our DFT code). The gap with vibrations is from one snapshot, so its difference from the gap at rest is noisy. A gap is at Γ. It passes over one filled level for every 20 anions, and up to as many empty ones that are spread over fewer than ten atoms. The optical permittivity is from r²SCAN in VASP.", "check_against_measurements": {"summary": "Barriers for holes were compared with 18 photoemission values from three groups, mostly of simple oxides on GaN. A change of insulator within one group's values was 0.63 eV off, against 1.03 eV for predicting no change, but among the metal oxides alone it was hardly better than predicting no change. Barriers for electrons failed the same check (1.6 eV off, no better than no change), and oxynitrides, the interface's own dipole and the other properties are unchecked.", "properties": {"barrier for holes": {"bar": "missed, with an error in a change of 0.63 eV, where 0.5 was allowed and predicting no change gives 1.03", "least_change_taken_as_resolved": "0.65 eV"}}, "failed": {"barrier for electrons": "an error in a change of 1.63 eV, against a bar of 0.50 and 1.60 for predicting no change"}}, "known_limit": "Against 12 measured cases on GaN and SiC, ten of this method's conduction edges were within about 0.8 eV, as often high as low. MgO's was about 3 eV too low, and that of an oxide of Al and Ti 1.5 eV too high. So a change in the barrier for electrons between insulators was no better than predicting none.", "caveats": ["By our own rule, a cell is partly crystallised if its cations' strongest Bragg peak is over half a perfect crystal's. Glassy ones have 0.15 to 0.4 of it, and some lie between.", "The hybrid's gaps of these glasses can miss those of real films by about 2 eV either way. Silica's is 9.9 eV against a measured 8.9 (Afanas'ev and Stesmans, 2000), and MgO's barriers on GaN are 2.3 eV for holes and 0.1 for electrons, against a measured 1.2 and 2.8 (Supardan and colleagues, 2019)."], "quench_ps": 14.1, "partly_crystallised": false, "density_g_cm3": 5.342, "optical_permittivity_zz": 4.941, "gap_ev": {"r2scan": 3.219, "hse06": 4.168, "dielectric_dependent_pbe0": 4.51, "dielectric_dependent_pbe0_with_vibrations": 4.419}, "cations": {"Zn": {"anions_around": 3.692, "median_bond_angstrom": 1.988}, "Zr": {"anions_around": 6.233, "median_bond_angstrom": 2.145}}, "largest_force_left_ev_angstrom": 0.046, "structure_from_learned_potential": {"lattice_angstrom": [[11.275, 0.0, 0.0], [0.0, 11.275, 0.0], [0.0, 0.0, 11.275]], "sites_fractional": [["Zn", 0.0789, 0.3602, 0.4415], ["N", 0.6992, 0.0802, 0.1938], ["N", 0.3881, 0.1956, 0.2315], ["Zn", 0.3654, 0.5148, 0.1705], ["O", 0.0689, 0.9132, 0.5958], ["N", 0.511, 0.6802, 0.9294], ["O", 0.6039, 0.2813, 0.799], ["O", 0.8623, 0.2097, 0.8494], ["O", 0.4928, 0.9439, 0.1985], ["O", 0.0499, 0.8417, 0.0648], ["Zr", 0.2211, 0.7761, 0.0504], ["O", 0.9715, 0.0553, 0.4245], ["O", 0.9167, 0.4365, 0.1773], ["N", 0.249, 0.9569, 0.4468], ["O", 0.7778, 0.581, 0.5718], ["Zn", 0.9745, 0.2998, 0.0975], ["Zr", 0.8681, 0.5476, 0.87], ["O", 0.2834, 0.7252, 0.3945], ["Zn", 0.6841, 0.8942, 0.7454], ["Zr", 0.5277, 0.5114, 0.9295], ["O", 0.7359, 0.0202, 0.4336], ["Zn", 0.2307, 0.3681, 0.6828], ["Zr", 0.8574, 0.0733, 0.5681], ["Zr", 0.8733, 0.8064, 0.1109], ["Zr", 0.052, 0.5496, 0.2322], ["O", 0.4582, 0.187, 0.528], ["O", 0.8839, 0.4268, 0.724], ["O", 0.9288, 0.4787, 0.4411], ["Zr", 0.3835, 0.0343, 0.0779], ["Zr", 0.5509, 0.5903, 0.3529], ["O", 0.8557, 0.9005, 0.2582], ["O", 0.1703, 0.2219, 0.391], ["O", 0.0693, 0.0711, 0.873], ["Zr", 0.4776, 0.3367, 0.6604], ["Zn", 0.0371, 0.0175, 0.0402], ["O", 0.3946, 0.8595, 0.0132], ["Zr", 0.412, 0.2944, 0.3833], ["O", 0.5089, 0.7492, 0.2918], ["N", 0.1627, 0.6387, 0.5908], ["N", 0.3346, 0.3932, 0.5556], ["Zr", 0.7535, 0.3611, 0.45], ["Zn", 0.2231, 0.7303, 0.7164], ["O", 0.2422, 0.1393, 0.0331], ["O", 0.2562, 0.7508, 0.8757], ["Zn", 0.615, 0.1139, 0.5224], ["Zr", 0.1925, 0.2062, 0.2012], ["Zr", 0.649, 0.9131, 0.3075], ["Zr", 0.7552, 0.514, 0.1503], ["O", 0.576, 0.5762, 0.1419], ["Zr", 0.5151, 0.7516, 0.1021], ["N", 0.1506, 0.3702, 0.1418], ["O", 0.986, 0.4237, 0.9367], ["Zr", 0.8444, 0.6632, 0.4038], ["Zr", 0.3884, 0.0011, 0.578], ["Zn", 0.5475, 0.8009, 0.5416], ["O", 0.8539, 0.9487, 0.9943], ["Zr", 0.3594, 0.8728, 0.3227], ["O", 0.7174, 0.5175, 0.3339], ["O", 0.6827, 0.8215, 0.1316], ["O", 0.0042, 0.1655, 0.6361], ["O", 0.0439, 0.7032, 0.3351], ["O", 0.3607, 0.4649, 0.0054], ["N", 0.8334, 0.9553, 0.7084], ["O", 0.6935, 0.5281, 0.8279], ["O", 0.6978, 0.7578, 0.409], ["N", 0.4094, 0.4782, 0.329], ["O", 0.5928, 0.2935, 0.3474], ["N", 0.5881, 0.7613, 0.7039], ["O", 0.484, 0.6274, 0.5172], ["O", 0.0743, 0.3942, 0.6137], ["O", 0.9487, 0.7262, 0.5351], ["Zr", 0.2335, 0.1355, 0.8401], ["N", 0.7519, 0.223, 0.575], ["Zr", 0.2975, 0.5553, 0.4736], ["Zr", 0.8725, 0.0923, 0.273], ["Zr", 0.5939, 0.2241, 0.1756], ["O", 0.3731, 0.0207, 0.8769], ["O", 0.9506, 0.6615, 0.7664], ["O", 0.3387, 0.6868, 0.1496], ["Zr", 0.4496, 0.8306, 0.8338], ["O", 0.5991, 0.9491, 0.8989], ["O", 0.2443, 0.0987, 0.6555], ["O", 0.3529, 0.8536, 0.6781], ["O", 0.2561, 0.9304, 0.1749], ["O", 0.3925, 0.227, 0.7826], ["O", 0.8715, 0.6496, 0.2236], ["O", 0.1263, 0.6046, 0.0727], ["Zn", 0.7555, 0.2838, 0.7346], ["Zr", 0.1781, 0.4418, 0.9847], ["O", 0.1622, 0.4937, 0.3639], ["N", 0.4998, 0.9333, 0.4431], ["Zr", 0.5302, 0.1229, 0.8411], ["N", 0.1753, 0.318, 0.8356], ["Zr", 0.6218, 0.5861, 0.6634], ["O", 0.6728, 0.3642, 0.0902], ["Zr", 0.126, 0.7855, 0.4746], ["Zn", 0.6907, 0.9892, 0.0436], ["Zr", 0.1286, 0.0748, 0.5173], ["Zn", 0.9386, 0.826, 0.6815], ["N", 0.0105, 0.1415, 0.1574], ["O", 0.4762, 0.4946, 0.7563], ["O", 0.8359, 0.2566, 0.3369], ["O", 0.5199, 0.1485, 0.0231], ["Zn", 0.8963, 0.0369, 0.846], ["O", 0.547, 0.0323, 0.6823], ["O", 0.6021, 0.4208, 0.5564], ["Zr", 0.0004, 0.291, 0.7719], ["Zr", 0.9791, 0.5522, 0.6106], ["O", 0.8142, 0.6316, 0.0167]]}, "structure_after_r2scan": {"lattice_angstrom": [[11.449, -0.306, 0.147], [-0.306, 11.106, -0.073], [0.147, -0.073, 11.293]], "sites_fractional": [["Zn", 0.1512, 0.3493, 0.4751], ["N", 0.707, 0.0681, 0.1948], ["N", 0.3925, 0.1853, 0.2263], ["Zn", 0.3582, 0.5133, 0.175], ["O", 0.0806, 0.9095, 0.6042], ["N", 0.4998, 0.6848, 0.9217], ["O", 0.6016, 0.2887, 0.7859], ["O", 0.8604, 0.2122, 0.8368], ["O", 0.4952, 0.9391, 0.1922], ["O", 0.0486, 0.8368, 0.0672], ["Zr", 0.2169, 0.7713, 0.0579], ["O", 0.9748, 0.0517, 0.4339], ["O", 0.9121, 0.4362, 0.1667], ["N", 0.2531, 0.9556, 0.4461], ["O", 0.7768, 0.59, 0.5695], ["Zn", 0.9683, 0.284, 0.1571], ["Zr", 0.8694, 0.56, 0.8595], ["O", 0.2882, 0.7232, 0.3947], ["Zn", 0.6836, 0.8985, 0.7444], ["Zr", 0.5179, 0.5166, 0.929], ["O", 0.7392, 0.0177, 0.4341], ["Zn", 0.2339, 0.3843, 0.7017], ["Zr", 0.8569, 0.087, 0.57], ["Zr", 0.8735, 0.7998, 0.1086], ["Zr", 0.0456, 0.5435, 0.2526], ["O", 0.4568, 0.1866, 0.5263], ["O", 0.877, 0.4346, 0.7174], ["O", 0.9213, 0.5033, 0.4235], ["Zr", 0.3848, 0.0337, 0.0761], ["Zr", 0.5492, 0.588, 0.3611], ["O", 0.8482, 0.8828, 0.2703], ["O", 0.202, 0.2109, 0.3915], ["O", 0.0685, 0.0638, 0.8756], ["Zr", 0.473, 0.3356, 0.6545], ["Zn", 0.0338, 0.013, 0.0391], ["O", 0.3927, 0.8578, 0.0117], ["Zr", 0.4089, 0.2848, 0.3777], ["O", 0.513, 0.7426, 0.287], ["N", 0.1588, 0.6419, 0.5889], ["N", 0.3224, 0.3899, 0.5592], ["Zr", 0.7475, 0.3603, 0.4377], ["Zn", 0.2078, 0.7331, 0.723], ["O", 0.2441, 0.1336, 0.0339], ["O", 0.2457, 0.7477, 0.8813], ["Zn", 0.6123, 0.1085, 0.5162], ["Zr", 0.1946, 0.1963, 0.2002], ["Zr", 0.6467, 0.9051, 0.3035], ["Zr", 0.7542, 0.5138, 0.1447], ["O", 0.5769, 0.5678, 0.1124], ["Zr", 0.5111, 0.7511, 0.0965], ["N", 0.1435, 0.3603, 0.152], ["O", 0.999, 0.4537, 0.9105], ["Zr", 0.8388, 0.679, 0.4001], ["Zr", 0.3849, 0.9988, 0.5782], ["Zn", 0.5506, 0.8077, 0.5407], ["O", 0.8582, 0.9446, 0.9934], ["Zr", 0.3637, 0.8718, 0.3192], ["O", 0.7089, 0.5186, 0.3257], ["O", 0.6827, 0.8153, 0.1264], ["O", 0.01, 0.1718, 0.6349], ["O", 0.0582, 0.7101, 0.3253], ["O", 0.3486, 0.467, 0.0063], ["N", 0.8327, 0.9625, 0.7029], ["O", 0.69, 0.5394, 0.8276], ["O", 0.6845, 0.7531, 0.4169], ["N", 0.4067, 0.4717, 0.3294], ["O", 0.5946, 0.2841, 0.3471], ["N", 0.5824, 0.7653, 0.7007], ["O", 0.4752, 0.6297, 0.5184], ["O", 0.0717, 0.4038, 0.6181], ["O", 0.9522, 0.7357, 0.5232], ["Zr", 0.2318, 0.1355, 0.8429], ["N", 0.7472, 0.2302, 0.568], ["Zr", 0.2988, 0.5621, 0.4811], ["Zr", 0.8722, 0.0763, 0.2856], ["Zr", 0.6037, 0.2106, 0.1774], ["O", 0.3723, 0.0226, 0.8771], ["O", 0.9489, 0.6746, 0.7519], ["O", 0.3399, 0.6891, 0.1544], ["Zr", 0.4444, 0.8344, 0.8308], ["O", 0.5986, 0.9556, 0.8957], ["O", 0.247, 0.0965, 0.6588], ["O", 0.3473, 0.8505, 0.6795], ["O", 0.2583, 0.9286, 0.1788], ["O", 0.3917, 0.2338, 0.7893], ["O", 0.8737, 0.6479, 0.2238], ["O", 0.1276, 0.6004, 0.0903], ["Zn", 0.7553, 0.2932, 0.7285], ["Zr", 0.1683, 0.4415, 0.9948], ["O", 0.1601, 0.4917, 0.3759], ["N", 0.5009, 0.9368, 0.4405], ["Zr", 0.5284, 0.1291, 0.8394], ["N", 0.1709, 0.3152, 0.8427], ["Zr", 0.6231, 0.5898, 0.6662], ["O", 0.6885, 0.3497, 0.0989], ["Zr", 0.1324, 0.7863, 0.472], ["Zn", 0.6958, 0.9827, 0.0381], ["Zr", 0.1309, 0.0694, 0.5255], ["Zn", 0.9343, 0.8338, 0.6737], ["N", 0.0165, 0.1221, 0.1744], ["O", 0.4745, 0.4942, 0.7506], ["O", 0.8413, 0.2525, 0.3337], ["O", 0.5281, 0.1484, 0.0217], ["Zn", 0.8991, 0.0383, 0.8442], ["O", 0.5414, 0.034, 0.6819], ["O", 0.5952, 0.4286, 0.5453], ["Zr", 0.9997, 0.3071, 0.7727], ["Zr", 0.9728, 0.5549, 0.5944], ["O", 0.8211, 0.637, 0.0139]]}, "run_times": ["r²SCAN and HSE06 on the channel's crystal in our DFT code (8 atoms): 8 s on 16 vCPUs (Intel Xeon).", "melt, quench and vibrations of the glass with PET-MAD, 6 runs (109 atoms): 2,217 to 3,262 s each on 4 vCPUs (AMD EPYC).", "r²SCAN relaxation of the glass in our DFT code, 6 runs (109 atoms): 235 to 1,387 s each on 16 vCPUs (AMD EPYC, Intel Xeon).", "levels of the glass in our DFT code, once with HSE06 and twice with dielectric-dependent PBE0, 6 runs (109 atoms): 264 to 502 s each on 16 vCPUs (AMD EPYC, Intel Xeon).", "melt and quench of the insulator on the channel with PET-MAD, 10 runs (281 atoms): 1,092 to 2,116 s each on 16 vCPUs (AMD EPYC, Intel Xeon).", "r²SCAN relaxation of the stack in our DFT code, 10 runs (377 atoms): 192 to 466 s each on 16 vCPUs (AMD EPYC, Intel Xeon)."]}